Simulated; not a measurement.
{"formula": "Mn(BF4)2", "space_group": "Pnma", "property": "Raman spectrum", "method": {"name": "harmonic modes at Γ, from force constants by displacements in r²SCAN+U, and Raman tensors by perturbation theory in PBEsol, with Placzek's formula for a powder's areas at 532 nm and 300 K, off resonance", "program": "The DFT code, with our own scripts for the modes, their symmetries and their areas", "known_error": "In our tests on 11 magnets with a gap, ten of them with a U, half of 62 measured Raman lines were met within 1.2%, and nine in ten within 3.8%."}, "notes": ["Strongest means of largest area. Widths aren't calculated, and a narrow line may stand taller.", "At third order the DFT code takes a magnet only in a GGA without a U, whose gap is usually far too narrow, and the response may then be several times too large. So the lines' areas, the permittivity and any longitudinal frequency are unsettled, and nothing that rests on them counts as a value.", "A mode whose frequency is imaginary or zero has no Raman strength.", "Only a few kinds of bond are examined in naming a mode's motion, so it may also stretch others.", "Scattering by magnons is left out.", "A negative frequency is an imaginary one.", "Wavevectors q are in the reciprocal axes of the conventional cell.", "The remaining notes are on the crystal's structure and ground state.", "In our tests on five chlorides and bromides, the gap in r²SCAN with a U was up to 1.5 eV too narrow. We have tested no fluoride, whose gap may be several eV too narrow.", "r²SCAN+U can choose the wrong magnetic order, or give one to a crystal that really has none."], "caution": "Some of these results are doubtful; see the notes after them.", "values": {"lines_allowed_by_symmetry": 66, "strongest_line_cm-1": null, "strongest_line_percent_of_area": null, "strongest_line_efficiency_1e-9_per_cm_per_sr": null, "total_efficiency_1e-9_per_cm_per_sr": null, "lines": [{"frequency_cm-1": -8, "symmetry": "B3g", "area_percent_of_strongest": null, "kinetic_energy_and_motion": "F 95%; turns BF₄ groups"}, {"frequency_cm-1": 28, "symmetry": "B1g", "area_percent_of_strongest": null, "kinetic_energy_and_motion": "F 92%; turns BF₄ groups"}, {"frequency_cm-1": 55, "symmetry": "B3g", "area_percent_of_strongest": null, "kinetic_energy_and_motion": "F 100%; turns BF₄ groups"}, {"frequency_cm-1": 55, "symmetry": "Ag", "area_percent_of_strongest": null, "kinetic_energy_and_motion": "F 90%; turns BF₄ groups"}, {"frequency_cm-1": 56, "symmetry": "B2g", "area_percent_of_strongest": null, "kinetic_energy_and_motion": "F 96%; turns BF₄ groups"}, {"frequency_cm-1": 70, "symmetry": "B1g", "area_percent_of_strongest": null, "kinetic_energy_and_motion": "F 94%; turns BF₄ groups"}, {"frequency_cm-1": 84, "symmetry": "Ag", "area_percent_of_strongest": null, "kinetic_energy_and_motion": "F 67%, Mn 25%; shifts BF₄ groups"}, {"frequency_cm-1": 85, "symmetry": "B3g", "area_percent_of_strongest": null, "kinetic_energy_and_motion": "F 52%, Mn 41%"}, {"frequency_cm-1": 103, "symmetry": "B3g", "area_percent_of_strongest": null, "kinetic_energy_and_motion": "F 96%; turns BF₄ groups"}, {"frequency_cm-1": 105, "symmetry": "B1g", "area_percent_of_strongest": null, "kinetic_energy_and_motion": "F 77%, Mn 16%; shifts BF₄ groups"}, {"frequency_cm-1": 109, "symmetry": "Ag", "area_percent_of_strongest": null, "kinetic_energy_and_motion": "F 60%, Mn 34%"}, {"frequency_cm-1": 114, "symmetry": "B1g", "area_percent_of_strongest": null, "kinetic_energy_and_motion": "F 98%; turns BF₄ groups"}, {"frequency_cm-1": 118, "symmetry": "Ag", "area_percent_of_strongest": null, "kinetic_energy_and_motion": "F 89%; shifts BF₄ groups"}, {"frequency_cm-1": 119, "symmetry": "B2g", "area_percent_of_strongest": null, "kinetic_energy_and_motion": "F 85%; shifts BF₄ groups"}, {"frequency_cm-1": 127, "symmetry": "B1g", "area_percent_of_strongest": null, "kinetic_energy_and_motion": "F 94%; turns BF₄ groups"}, {"frequency_cm-1": 130, "symmetry": "B2g", "area_percent_of_strongest": null, "kinetic_energy_and_motion": "F 85%"}, {"frequency_cm-1": 130, "symmetry": "B3g", "area_percent_of_strongest": null, "kinetic_energy_and_motion": "F 100%; turns BF₄ groups"}, {"frequency_cm-1": 143, "symmetry": "B1g", "area_percent_of_strongest": null, "kinetic_energy_and_motion": "F 71%, Mn 24%"}, {"frequency_cm-1": 149, "symmetry": "Ag", "area_percent_of_strongest": null, "kinetic_energy_and_motion": "F 74%, Mn 18%; shifts BF₄ groups"}, {"frequency_cm-1": 149, "symmetry": "B2g", "area_percent_of_strongest": null, "kinetic_energy_and_motion": "Mn 49%, F 43%"}, {"frequency_cm-1": 161, "symmetry": "B3g", "area_percent_of_strongest": null, "kinetic_energy_and_motion": "F 93%; shifts BF₄ groups"}, {"frequency_cm-1": 161, "symmetry": "B2g", "area_percent_of_strongest": null, "kinetic_energy_and_motion": "F 80%; shifts BF₄ groups"}, {"frequency_cm-1": 187, "symmetry": "B2g", "area_percent_of_strongest": null, "kinetic_energy_and_motion": "F 91%; shifts BF₄ groups"}, {"frequency_cm-1": 194, "symmetry": "B2g", "area_percent_of_strongest": null, "kinetic_energy_and_motion": "F 49%, Mn 48%; stretches Mn–F"}, {"frequency_cm-1": 196, "symmetry": "Ag", "area_percent_of_strongest": null, "kinetic_energy_and_motion": "F 76%, Mn 19%"}, {"frequency_cm-1": 202, "symmetry": "Ag", "area_percent_of_strongest": null, "kinetic_energy_and_motion": "F 61%, Mn 34%; shifts BF₄ groups"}, {"frequency_cm-1": 205, "symmetry": "B1g", "area_percent_of_strongest": null, "kinetic_energy_and_motion": "F 56%, Mn 41%; stretches Mn–F"}, {"frequency_cm-1": 208, "symmetry": "B3g", "area_percent_of_strongest": null, "kinetic_energy_and_motion": "Mn 53%, F 46%; stretches Mn–F"}, {"frequency_cm-1": 237, "symmetry": "Ag", "area_percent_of_strongest": null, "kinetic_energy_and_motion": "Mn 57%, F 42%; stretches Mn–F"}, {"frequency_cm-1": 249, "symmetry": "B2g", "area_percent_of_strongest": null, "kinetic_energy_and_motion": "Mn 70%, F 28%; stretches Mn–F"}, {"frequency_cm-1": 345, "symmetry": "B2g", "area_percent_of_strongest": null, "kinetic_energy_and_motion": "F 99%; bends BF₄ groups"}, {"frequency_cm-1": 348, "symmetry": "Ag", "area_percent_of_strongest": null, "kinetic_energy_and_motion": "F 100%; bends BF₄ groups"}, {"frequency_cm-1": 357, "symmetry": "B1g", "area_percent_of_strongest": null, "kinetic_energy_and_motion": "F 100%; bends BF₄ groups"}, {"frequency_cm-1": 357, "symmetry": "Ag", "area_percent_of_strongest": null, "kinetic_energy_and_motion": "F 99%; bends BF₄ groups"}, {"frequency_cm-1": 358, "symmetry": "B3g", "area_percent_of_strongest": null, "kinetic_energy_and_motion": "F 100%; bends BF₄ groups"}, {"frequency_cm-1": 362, "symmetry": "B2g", "area_percent_of_strongest": null, "kinetic_energy_and_motion": "F 97%; bends BF₄ groups"}, {"frequency_cm-1": 369, "symmetry": "B3g", "area_percent_of_strongest": null, "kinetic_energy_and_motion": "F 99%; bends BF₄ groups"}, {"frequency_cm-1": 370, "symmetry": "B1g", "area_percent_of_strongest": null, "kinetic_energy_and_motion": "F 99%; bends BF₄ groups"}, {"frequency_cm-1": 506, "symmetry": "Ag", "area_percent_of_strongest": null, "kinetic_energy_and_motion": "F 89%; bends BF₄ groups"}, {"frequency_cm-1": 508, "symmetry": "B2g", "area_percent_of_strongest": null, "kinetic_energy_and_motion": "F 90%; bends BF₄ groups"}, {"frequency_cm-1": 513, "symmetry": "B2g", "area_percent_of_strongest": null, "kinetic_energy_and_motion": "F 92%; bends BF₄ groups"}, {"frequency_cm-1": 514, "symmetry": "Ag", "area_percent_of_strongest": null, "kinetic_energy_and_motion": "F 93%; bends BF₄ groups"}, {"frequency_cm-1": 521, "symmetry": "B3g", "area_percent_of_strongest": null, "kinetic_energy_and_motion": "F 92%; bends BF₄ groups"}, {"frequency_cm-1": 523, "symmetry": "B1g", "area_percent_of_strongest": null, "kinetic_energy_and_motion": "F 92%; bends BF₄ groups"}, {"frequency_cm-1": 524, "symmetry": "Ag", "area_percent_of_strongest": null, "kinetic_energy_and_motion": "F 92%; bends BF₄ groups"}, {"frequency_cm-1": 527, "symmetry": "B2g", "area_percent_of_strongest": null, "kinetic_energy_and_motion": "F 93%; bends BF₄ groups"}, {"frequency_cm-1": 529, "symmetry": "Ag", "area_percent_of_strongest": null, "kinetic_energy_and_motion": "F 93%; bends BF₄ groups"}, {"frequency_cm-1": 535, "symmetry": "B2g", "area_percent_of_strongest": null, "kinetic_energy_and_motion": "F 93%; bends BF₄ groups"}, {"frequency_cm-1": 540, "symmetry": "B1g", "area_percent_of_strongest": null, "kinetic_energy_and_motion": "F 92%; bends BF₄ groups"}, {"frequency_cm-1": 542, "symmetry": "B3g", "area_percent_of_strongest": null, "kinetic_energy_and_motion": "F 91%; bends BF₄ groups"}, {"frequency_cm-1": 790, "symmetry": "B2g", "area_percent_of_strongest": null, "kinetic_energy_and_motion": "F 99%; stretches B–F symmetrically"}, {"frequency_cm-1": 791, "symmetry": "Ag", "area_percent_of_strongest": null, "kinetic_energy_and_motion": "F 99%; stretches B–F symmetrically"}, {"frequency_cm-1": 798, "symmetry": "B2g", "area_percent_of_strongest": null, "kinetic_energy_and_motion": "F 99%; stretches B–F symmetrically"}, {"frequency_cm-1": 803, "symmetry": "Ag", "area_percent_of_strongest": null, "kinetic_energy_and_motion": "F 99%; stretches B–F symmetrically"}, {"frequency_cm-1": 953, "symmetry": "B1g", "area_percent_of_strongest": null, "kinetic_energy_and_motion": "B 82%, F 18%; stretches B–F antisymmetrically"}, {"frequency_cm-1": 958, "symmetry": "B3g", "area_percent_of_strongest": null, "kinetic_energy_and_motion": "B 83%, F 17%; stretches B–F antisymmetrically"}, {"frequency_cm-1": 969, "symmetry": "Ag", "area_percent_of_strongest": null, "kinetic_energy_and_motion": "B 82%, F 18%; stretches B–F antisymmetrically"}, {"frequency_cm-1": 994, "symmetry": "B2g", "area_percent_of_strongest": null, "kinetic_energy_and_motion": "B 82%, F 18%; stretches B–F antisymmetrically"}, {"frequency_cm-1": 1009, "symmetry": "Ag", "area_percent_of_strongest": null, "kinetic_energy_and_motion": "B 82%, F 18%; stretches B–F antisymmetrically"}, {"frequency_cm-1": 1017, "symmetry": "B2g", "area_percent_of_strongest": null, "kinetic_energy_and_motion": "B 81%, F 18%; stretches B–F antisymmetrically"}, {"frequency_cm-1": 1029, "symmetry": "B3g", "area_percent_of_strongest": null, "kinetic_energy_and_motion": "B 81%, F 19%; stretches B–F antisymmetrically"}, {"frequency_cm-1": 1039, "symmetry": "B1g", "area_percent_of_strongest": null, "kinetic_energy_and_motion": "B 81%, F 18%; stretches B–F antisymmetrically"}, {"frequency_cm-1": 1058, "symmetry": "Ag", "area_percent_of_strongest": null, "kinetic_energy_and_motion": "B 81%, F 19%; stretches B–F antisymmetrically"}, {"frequency_cm-1": 1081, "symmetry": "B2g", "area_percent_of_strongest": null, "kinetic_energy_and_motion": "B 78%, F 21%; stretches B–F antisymmetrically"}, {"frequency_cm-1": 1178, "symmetry": "Ag", "area_percent_of_strongest": null, "kinetic_energy_and_motion": "B 77%, F 23%; stretches B–F antisymmetrically"}, {"frequency_cm-1": 1239, "symmetry": "B2g", "area_percent_of_strongest": null, "kinetic_energy_and_motion": "B 77%, F 23%; stretches B–F antisymmetrically"}], "optical_modes_by_where_symmetry_allows_them": {"Raman": "20Ag + 13B1g + 20B2g + 13B3g", "infrared": "19B1u + 12B2u + 19B3u", "neither Raman nor infrared": "13Au"}, "mean_electronic_permittivity_in_PBEsol": null}, "structure": {"cell": {"a": 8.531, "b": 5.458, "c": 10.835}, "sites": [["Mn", "4c", 0.2464, 0.25, 0.1078], ["B", "4c", 0.1495, 0.25, 0.4097], ["B", "4c", 0.5002, 0.25, 0.6563], ["F", "4c", 0.0648, 0.25, 0.9634], ["F", "4c", 0.1118, 0.25, 0.7542], ["F", "4c", 0.2616, 0.25, 0.3154], ["F", "4c", 0.4977, 0.25, 0.1407], ["F", "8d", 0.0971, 0.5409, 0.1672], ["F", "8d", 0.1682, 0.0398, 0.4824]], "relaxed_in": "r²SCAN+U (U = 1.7 eV on Mn)", "starting_structure": "a measured one from the Crystallography Open Database"}, "ground_state": {"method": "r²SCAN+U", "program": "dft", "energy_above_hull_meV_per_atom": 0, "magnetic_order": "antiferromagnetic", "kind_of_order_is_decided_in_this_method": false}, "notes_on_the_results": {"notes": ["Its lines under 50 cm⁻¹ aren't counted among the strongest, in the shares or in the efficiencies. They lie close to the laser's own line, and their areas go nearly as the inverse square of an unsure frequency. As calculated, and in percent of the strongest line above 50 cm⁻¹, the area is 4 at 28 cm⁻¹.", "By the unsettled areas, the line of largest area above 50 cm⁻¹, at 803 cm⁻¹ and of symmetry Ag, has an efficiency of 11.3 × 10⁻⁹ per cm and steradian, and 20% of the area of all the lines above 50 cm⁻¹. Together, they have 55.4 × 10⁻⁹ per cm and steradian.", "In the vibration at 803 cm⁻¹, with the largest move of an atom taken as 0.1 Å, the first-order changes of length include +0.06 to +0.11 Å for B–F (1.36 to 1.42 Å long, and changing most at 1.42) and −0.10 to −0.06 Å for Mn–F (2.13 to 2.25 Å long, and changing most at 2.13).", "For the three strongest lines above 50 cm⁻¹ by the unsettled areas, the sites with at least 15% of the kinetic energy are: F5 (34%), F6 (20%) and F1 (15%) in the Ag line at 803 cm⁻¹; B2 (74%) in the B1g line at 953 cm⁻¹; F3 (23%), F4 (21%), Mn (19%) and F5 (18%) in the Ag line at 196 cm⁻¹. An element's sites are numbered in the structure's order.", "The lowest frequency is too near zero to tell whether the crystal would distort, since for such a vibration a real one under 29 cm⁻¹ can't be told from an imaginary one.", "Its harmonic spectrum, by frozen waves, leaves it unsettled whether any mode is imaginary. The lowest came out at 13i cm⁻¹ at q = (0, 0, 1/3).", "The remaining notes are on the crystal's structure and ground state.", "The magnetic order is undecided, since the lowest states are too close to rank with confidence.", "The gap depends on the order: in r²SCAN+U and on the same k-points, another state, with a net moment of 2.5 μB per formula unit, has a gap that is 0.05 eV narrower."]}, "run_times": {"this_property": ["r²SCAN+U finite-difference Γ-point phonons with their ground state (44 atoms, 24 k-points, spin-polarised): 56 min on 16 vCPUs (AMD EPYC).", "PBEsol single point (44 atoms, 24 k-points, spin-polarised): 39 s on 4 vCPUs (AMD EPYC).", "PBEsol single point (44 atoms, 90 k-points, spin-polarised): 45 s on 16 vCPUs (AMD EPYC).", "PBEsol DFPT Raman tensors and χ⁽²⁾ with their ground state (44 atoms, 12 k-points, spin-polarised): 15 min on 16 vCPUs (AMD EPYC).", "PBEsol single point with band energies, 2 runs (44 atoms, 90 k-points, spin-polarised): 43 s (bands at 15 k-points) and 90 s (bands at 59 k-points) on 16 vCPUs (AMD EPYC).", "Together these used 20 vCPU-hours."]}}